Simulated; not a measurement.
{"material": "amorphous SiO₂/largely crystalline HfO₂ with an oxide layer of 50% Ce and 50% Te", "family": "dipole layers between amorphous silica and largely crystalline hafnia", "design": {"dopant": "Ce", "codopant": "Te", "share": 50}, "added_cations_1e14_per_cm2": {"Ce": 3.63, "Te": 3.63}, "method": "Learned potentials made this structure. NEP89 quenched the two films, and PET-MAD relaxed them, and then, with every mass set to 25 u, melted the middle of the stack at 5000 K, held it at 3200 K for 4.5 ps, cooled it to 1400 K in 9 ps and then to 100 K, and relaxed it. r²SCAN at 500 eV (PAW, Γ point, dipole correction) then relaxed it for up to 12 steps, towards 0.12 eV/Å. Atoms tagged 0 stayed where the potentials put them, and those tagged 2 moved as one body. The undoped stacks' and crystalline oxides' values were calculated beforehand in the DFT code, with the same PAW files. A threshold shift is the vacuum step of a blank, which is the same stack with a layer of HfO₂, less this stack's.", "check_against_measurements": "This method missed its check: for six elements, differences between mean shifts were 0.32 V off, where 0.25 was allowed and predicting no change gives 0.44. That supports a large change's direction, and not its size. The other quantities are unchecked. No measured shift was compared for Ce. No measured shift was compared for Te.", "limits": "There is no silicon channel, gate metal or fixed charge, and the layer was put at the interface by hand. The potentials have no explicit long-range electrostatics. PET-MAD's energies favour large dipoles more than r²SCAN's do, so it probably exaggerates differences between layers. The slab's free faces can set its gap. The melt's height is fixed by an assumed volume for each oxide, which the added thickness mostly repeats.", "note": "This is one small glass. Its step scatters from glass to glass by 0.6 to 1.2 V, depending on the layer, so only the mean of many is a prediction. A state's shares are as the DFT code divides it among the atoms, and another division would give other shares.", "zero_of_the_shifts": "The blank only adds HfO₂ to HfO₂, which should shift nothing, yet its vacuum step lies 0.26 ± 0.05 V from that of the stack with no layer, for an unknown cause. So the zero of these shifts is unsure by about that much, and those from the blank were mostly more negative than the measured ones.", "threshold_shift_of_all_cells_V": {"mean": -0.607, "standard_error": 0.07, "cells": 121, "mean_from_the_stack_with_no_layer": -0.352}, "r2SCAN": {"vacuum_step_hafnia_less_silica_eV": -1.093, "slab_gap_eV": 1.16, "highest_filled_state_shares": {"O": 0.92, "Si": 0.02, "Hf": 0.0, "Ce": 0.06, "Te": 0.01}, "lowest_empty_state_shares": {"O": 0.04, "Si": 0.0, "Hf": 0.0, "Ce": 0.95, "Te": 0.0}, "threshold_shift_V": 0.325, "largest_force_left_eV_per_angstrom": 0.108, "dopants": {"Ce": {"effective_coordination_number": 5.69, "oxygen_bond_angstrom": 2.263, "share_of_its_oxygens_on_Si": 0.24, "share_of_its_oxygens_on_Hf": 0.57}, "Te": {"effective_coordination_number": 3.33, "oxygen_bond_angstrom": 1.932, "share_of_its_oxygens_on_Si": 0.54, "share_of_its_oxygens_on_Hf": 0.23}}, "Si_O_Si_bridges": 42, "oxygens_on_one_Si": 12, "O_O_bonds": 0}, "structure_from_the_learned_potentials": {"cell_angstrom": [10.5, 10.5, 30.0], "elements": "O Si Si O O Si Si O O Si O O O O O O Si Si O O O O O Si O O O O O Si O O Si Si Si O O O O O Si O Si O O Si O Si O O O O O O Si Si Si O Si O Si O O O O O Si Si Si O O O O O Hf O O O O O Hf O Hf O Hf O O O O Hf O O O O O Hf O Hf Hf O Hf O O Hf Hf O O O O Hf O O Hf O O Hf Hf O Hf Hf O Hf Hf O O O Hf O O O O Hf O Hf O O Hf Hf O O O O O O O O O O Ce Te O O Te O O Ce O O O O Ce O Te Te Ce O O O", "tags": "100010010110110111110011000011111010011100101100100110011100101100100111222212212121221211222221122221211212112212211212111111212112211222111111111111111111111111111111", "positions_angstrom": [[0.857, 4.356, 10.283], [0.858, 0.258, 6.658], [0.683, 7.931, 6.31], [0.767, 7.976, 7.94], [8.262, 2.078, 12.981], [5.648, 7.048, 6.565], [1.409, 3.101, 6.723], [0.388, 1.271, 17.272], [6.904, 7.275, 5.513], [3.453, 4.858, 14.382], [0.27, 8.29, 11.965], [8.52, 2.298, 8.186], [3.274, 5.055, 12.741], [6.748, 10.476, 12.654], [2.857, 6.079, 8.03], [3.169, 2.733, 10.218], [2.489, 7.622, 14.399], [7.837, 0.89, 11.944], [8.352, 8.069, 11.21], [1.975, 9.118, 10.259], [10.346, 3.455, 6.465], [1.143, 9.414, 5.776], [2.698, 2.542, 12.828], [9.586, 9.078, 11.201], [4.306, 6.373, 5.909], [8.108, 4.556, 6.964], [7.948, 8.412, 7.597], [8.141, 2.042, 5.713], [9.163, 10.489, 11.816], [7.889, 2.752, 9.615], [9.152, 5.652, 11.592], [2.059, 6.658, 10.625], [5.594, 7.996, 10.52], [8.178, 8.204, 5.976], [5.55, 9.531, 13.198], [1.36, 10.481, 8.181], [1.685, 6.778, 5.782], [3.013, 1.64, 16.091], [6.358, 9.158, 9.616], [1.143, 6.837, 14.837], [8.206, 0.493, 6.266], [6.148, 6.028, 7.713], [10.06, 4.333, 11.294], [6.993, 0.261, 7.361], [0.407, 1.376, 13.708], [1.793, 8.021, 11.464], [1.627, 2.932, 8.31], [8.802, 3.104, 6.789], [9.939, 9.364, 9.659], [5.395, 8.51, 7.294], [6.852, 3.969, 9.215], [9.039, 3.341, 10.544], [4.308, 7.543, 9.673], [9.749, 0.4, 6.78], [2.838, 5.842, 6.436], [1.587, 2.928, 9.903], [8.105, 6.557, 10.721], [6.471, 6.626, 10.843], [6.639, 9.308, 8.029], [1.596, 1.596, 6.09], [1.094, 2.332, 12.587], [2.412, 4.269, 6.15], [5.112, 8.684, 11.892], [7.287, 1.546, 10.54], [9.667, 7.594, 5.787], [8.064, 9.692, 5.271], [3.289, 6.282, 9.604], [0.899, 9.18, 9.031], [7.376, 5.182, 8.281], [8.386, 6.087, 9.182], [0.166, 3.716, 12.667], [4.093, 5.033, 10.229], [4.67, 6.637, 22.917], [4.34, 8.386, 24.728], [3.191, 10.137, 24.302], [7.149, 4.887, 24.682], [6.067, 1.381, 20.993], [9.593, 8.39, 24.725], [7.192, 10.14, 22.722], [0.819, 1.464, 21.088], [0.528, 1.387, 23.196], [0.9, 6.791, 19.046], [5.784, 4.886, 23.204], [5.997, 3.251, 19.09], [3.194, 3.136, 24.3], [1.897, 4.892, 24.678], [6.233, 10.077, 19.11], [7.197, 6.631, 22.721], [7.303, 1.421, 15.376], [7.518, 10.167, 20.653], [4.668, 3.137, 22.909], [4.666, 10.14, 22.918], [9.919, 6.64, 22.912], [1.895, 1.387, 24.668], [9.592, 4.892, 24.729], [2.292, 10.148, 20.647], [3.471, 4.92, 17.426], [8.448, 6.637, 24.305], [5.782, 1.389, 23.207], [9.59, 1.383, 24.724], [8.446, 3.138, 24.31], [3.675, 10.137, 19.074], [1.942, 3.141, 22.716], [2.267, 3.085, 20.655], [4.668, 4.898, 19.124], [7.198, 3.138, 22.724], [3.384, 1.383, 20.893], [9.918, 3.141, 22.92], [0.791, 10.155, 19.343], [10.118, 1.423, 19.378], [9.912, 10.137, 22.907], [7.151, 8.387, 24.674], [10.046, 4.912, 19.319], [1.942, 10.134, 22.715], [1.946, 6.636, 22.716], [7.422, 3.199, 20.546], [7.408, 6.596, 20.534], [4.337, 1.392, 24.728], [4.791, 8.396, 19.339], [3.194, 6.636, 24.303], [3.334, 4.893, 20.632], [4.845, 1.37, 19.291], [2.212, 6.703, 20.609], [8.904, 3.153, 19.003], [0.796, 4.948, 20.996], [0.915, 3.097, 19.161], [0.533, 4.891, 23.201], [3.366, 8.397, 20.906], [1.899, 8.389, 24.672], [5.198, 8.618, 17.118], [0.786, 8.308, 21.06], [8.446, 10.136, 24.304], [7.148, 1.391, 24.683], [10.086, 8.421, 19.321], [6.047, 8.347, 21.017], [4.339, 4.883, 24.723], [0.532, 8.391, 23.197], [5.78, 8.388, 23.204], [8.903, 6.634, 19.032], [8.587, 8.453, 20.728], [6.05, 4.917, 21.051], [0.478, 4.915, 17.364], [7.712, 8.287, 16.45], [8.56, 4.89, 20.808], [8.608, 1.382, 20.795], [2.663, 8.635, 15.637], [3.468, 6.89, 18.924], [5.499, 1.16, 17.251], [4.852, 1.754, 15.186], [4.038, 3.667, 11.636], [8.801, 10.253, 18.785], [0.237, 8.726, 17.198], [6.1, 7.446, 15.972], [6.058, 8.437, 14.322], [4.527, 0.04, 13.896], [7.271, 10.356, 17.091], [6.01, 6.55, 19.008], [9.395, 0.053, 15.425], [4.73, 3.889, 14.628], [0.915, 1.875, 10.984], [1.829, 6.56, 16.906], [3.685, 6.467, 14.782], [0.788, 10.207, 16.152], [9.122, 1.888, 14.704], [2.0, 3.206, 17.082], [2.163, 4.353, 15.204], [2.627, 8.102, 12.851], [3.492, 2.891, 18.919]]}, "structure_after_r2SCAN": {"cell_angstrom": [10.5, 10.5, 30.0], "elements": "O Si Si O O Si Si O O Si O O O O O O Si Si O O O O O Si O O O O O Si O O Si Si Si O O O O O Si O Si O O Si O Si O O O O O O Si Si Si O Si O Si O O O O O Si Si Si O O O O O Hf O O O O O Hf O Hf O Hf O O O O Hf O O O O O Hf O Hf Hf O Hf O O Hf Hf O O O O Hf O O Hf O O Hf Hf O Hf Hf O Hf Hf O O O Hf O O O O Hf O Hf O O Hf Hf O O O O O O O O O O Ce Te O O Te O O Ce O O O O Ce O Te Te Ce O O O", "tags": "100010010110110111110011000011111010011100101100100110011100101100100111222212212121221211222221122221211212112212211212111111212112211222111111111111111111111111111111", "positions_angstrom": [[0.849, 4.405, 10.239], [0.858, 0.258, 6.658], [0.683, 7.931, 6.31], [0.767, 7.976, 7.94], [8.238, 2.191, 12.849], [5.648, 7.048, 6.565], [1.409, 3.101, 6.723], [0.173, 1.752, 17.088], [6.904, 7.275, 5.513], [3.412, 5.081, 14.266], [0.278, 8.32, 11.937], [8.52, 2.298, 8.186], [3.234, 5.15, 12.613], [6.735, 10.572, 12.622], [2.857, 6.079, 8.03], [3.154, 2.776, 10.245], [2.548, 7.861, 14.315], [7.845, 0.926, 11.894], [8.345, 8.106, 11.186], [1.994, 9.152, 10.225], [10.346, 3.455, 6.465], [1.143, 9.414, 5.776], [2.699, 2.624, 12.863], [9.583, 9.108, 11.198], [4.306, 6.373, 5.909], [8.108, 4.556, 6.964], [7.948, 8.412, 7.597], [8.141, 2.042, 5.713], [9.17, 10.518, 11.83], [7.9, 2.768, 9.602], [9.14, 5.7, 11.572], [2.06, 6.697, 10.619], [5.604, 8.015, 10.528], [8.178, 8.204, 5.976], [5.552, 9.631, 13.181], [1.36, 10.481, 8.181], [1.685, 6.778, 5.782], [2.79, 1.91, 16.003], [6.361, 9.17, 9.616], [1.144, 7.183, 14.745], [8.206, 0.493, 6.266], [6.148, 6.028, 7.713], [10.056, 4.396, 11.254], [6.993, 0.261, 7.361], [0.338, 1.578, 13.767], [1.804, 8.079, 11.433], [1.627, 2.932, 8.31], [8.802, 3.104, 6.789], [9.944, 9.394, 9.658], [5.395, 8.51, 7.294], [6.852, 3.969, 9.215], [9.046, 3.381, 10.52], [4.304, 7.574, 9.693], [9.749, 0.4, 6.78], [2.838, 5.842, 6.436], [1.576, 2.966, 9.904], [8.1, 6.595, 10.694], [6.472, 6.634, 10.819], [6.639, 9.308, 8.029], [1.596, 1.596, 6.09], [1.087, 2.451, 12.616], [2.412, 4.269, 6.15], [5.19, 8.67, 11.935], [7.302, 1.54, 10.48], [9.667, 7.594, 5.787], [8.064, 9.692, 5.271], [3.287, 6.316, 9.596], [0.899, 9.18, 9.031], [7.376, 5.182, 8.281], [8.388, 6.103, 9.163], [0.171, 3.84, 12.646], [4.097, 5.046, 10.174], [4.562, 7.153, 22.777], [4.232, 8.903, 24.588], [3.083, 10.653, 24.162], [7.04, 5.403, 24.541], [5.955, 1.902, 20.858], [9.485, 8.906, 24.585], [7.083, 10.657, 22.582], [0.706, 1.96, 20.945], [0.419, 1.903, 23.055], [0.781, 7.286, 18.951], [5.676, 5.402, 23.063], [5.873, 3.742, 18.944], [3.086, 3.653, 24.159], [1.788, 5.409, 24.538], [6.092, 10.602, 19.013], [7.089, 7.147, 22.58], [7.15, 1.722, 15.232], [7.403, 10.681, 20.533], [4.559, 3.653, 22.769], [4.558, 10.656, 22.777], [9.81, 7.157, 22.772], [1.787, 1.903, 24.528], [9.484, 5.409, 24.588], [2.154, 10.659, 20.508], [3.357, 5.43, 17.273], [8.339, 7.154, 24.165], [5.674, 1.906, 23.066], [9.482, 1.899, 24.583], [8.337, 3.654, 24.17], [3.54, 10.636, 18.942], [1.834, 3.657, 22.575], [2.139, 3.59, 20.514], [4.554, 5.391, 18.969], [7.089, 3.654, 22.584], [3.269, 1.894, 20.75], [9.81, 3.657, 22.78], [0.662, 10.669, 19.18], [9.979, 1.922, 19.254], [9.804, 10.654, 22.767], [7.043, 8.903, 24.534], [9.94, 5.402, 19.179], [1.834, 10.65, 22.575], [1.838, 7.153, 22.575], [7.302, 3.71, 20.408], [7.299, 7.092, 20.392], [4.228, 1.908, 24.588], [4.662, 8.918, 19.244], [3.086, 7.152, 24.163], [3.218, 5.393, 20.475], [4.712, 1.877, 19.172], [2.106, 7.207, 20.492], [8.774, 3.656, 18.862], [0.692, 5.433, 20.851], [0.788, 3.561, 19.016], [0.425, 5.408, 23.061], [3.246, 8.913, 20.79], [1.79, 8.905, 24.532], [5.18, 9.115, 17.059], [0.678, 8.841, 20.92], [8.337, 10.653, 24.164], [7.04, 1.908, 24.543], [9.964, 8.909, 19.206], [5.938, 8.84, 20.876], [4.23, 5.399, 24.582], [0.423, 8.907, 23.057], [5.672, 8.905, 23.063], [8.793, 7.124, 18.907], [8.468, 8.959, 20.593], [5.936, 5.437, 20.887], [0.413, 5.392, 17.261], [7.7, 8.628, 16.547], [8.451, 5.39, 20.673], [8.497, 1.891, 20.669], [2.778, 8.835, 15.576], [3.365, 7.4, 18.808], [5.341, 1.584, 17.113], [4.569, 1.917, 15.016], [4.04, 3.743, 11.61], [8.652, 10.758, 18.651], [0.134, 9.17, 17.107], [6.101, 7.789, 16.098], [6.122, 8.699, 14.406], [4.453, 0.132, 13.766], [7.091, 10.749, 17.002], [5.915, 7.045, 18.818], [9.252, 0.378, 15.372], [4.649, 4.071, 14.554], [0.909, 1.952, 11.024], [1.761, 7.098, 16.858], [3.702, 6.667, 14.596], [0.617, 10.672, 16.07], [8.955, 2.176, 14.607], [1.881, 3.668, 16.955], [2.082, 4.586, 15.021], [2.672, 8.318, 12.764], [3.366, 3.395, 18.767]]}, "run_times": ["melt and quench of 2 cells with the learned potential PET-MAD, 64 runs (168 atoms): 3,313 to 7,117 s each on 4 vCPUs (AMD EPYC).", "r²SCAN relaxation, 127 runs (168 atoms): 425 to 18,325 s each on 16 vCPUs (AMD EPYC, Intel Xeon).", "HSE06 single point, 4 runs (168 atoms): 764 to 3,109 s each on 16 vCPUs (AMD EPYC, Intel Xeon)."]}